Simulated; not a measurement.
{"formula": "Ti3MoGa", "space_group": "C2/m", "property": "plasma frequency and Fermi velocity", "method": {"name": "r²SCAN", "program": "The DFT code and BoltzTraP2 26.3.1", "known_error": "In our tests on 28 metals, its plasma frequencies missed the measured ones by 13% in the median and were mostly too high, most of all in the magnets Fe and FeSn, at 1.7 and 2.6 times the measured."}, "notes": ["BoltzTraP2 interpolated the bands from 2882 irreducible k-points. The sums over the Fermi surface are at 300 K, without spin–orbit coupling, averaged over magnetic domains. The plasma frequency is Drude's, unscreened. All electrons are taken to have one mean free path λ, which isn't calculated. Correlations that make electrons heavier are left out.", "These are the figures of the magnetic order that is given, and can change much with that order.", "The remaining notes are on the crystal's structure and ground state.", "r²SCAN can give a metal moments that are too large, or that the real one lacks, and can choose the wrong order."], "values": {"plasma_frequency_eV": 1.81, "rms_fermi_velocity_1e5_m_per_s": 1.66, "resistivity_times_mean_free_path_1e-16_ohm_m2": 26.8, "lowest_plasma_frequency_eV": 1.52, "highest_plasma_frequency_eV": 2.11, "resistivity_times_mean_free_path_along_best_axis_1e-16_ohm_m2": 19.8, "resistivity_times_mean_free_path_along_worst_axis_1e-16_ohm_m2": 37.2}, "structure": {"cell": {"a": 13.579, "b": 4.303, "c": 5.519, "beta": 93.84}, "sites": [["Ti", "4i", 0.0013, 0, 0.2484], ["Ti", "4i", 0.205, 0, 0.6748], ["Ti", "4i", 0.3884, 0, 0.0262], ["Mo", "4i", 0.1942, 0, 0.1666], ["Ga", "4i", 0.3947, 0, 0.5215]], "relaxed_in": "r²SCAN", "starting_structure": "a calculated one from the Alexandria database"}, "ground_state": {"method": "r²SCAN", "program": "dft", "energy_above_hull_meV_per_atom": 74, "magnetic_order": "antiferromagnetic"}, "notes_on_the_results": {"notes": ["The plasma frequency is 2.11 eV along b, 1.75 at 10° from [10−1] and 1.52 at 32° from the normal to the ab plane, with a root mean square of 1.81. On their own k-mesh, these sums have 0.73 states per eV and atom at the Fermi level.", "The resistivity times λ is 19.8 × 10⁻¹⁶ Ω m² along b, 28.8 at 12° from [10−1] and 37.2 at 33° from the normal to the ab plane, with a harmonic mean of 26.8."]}, "run_times": {"this_property": ["r²SCAN single point with band energies, 14 runs (20 atoms, 288 k-points, spin-polarised): from 60 s (bands at 347 k-points) to 4.9 min (bands at 320 k-points) on 16 vCPUs, summing to 47 min.", "BoltzTraP2, band interpolation and Boltzmann transport, 4 runs (20 atoms, 22 bands): from 5 s (386 irreducible k-points) to 72 s (2,882 irreducible k-points) on 4 vCPUs (AMD EPYC), summing to 94 s.", "Together these used 13 vCPU-hours."]}}